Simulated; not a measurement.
{"formula": "LaNi2SnSb", "space_group": "P4/nmm", "property": "Mössbauer parameters", "of": {"nucleus": "121Sb"}, "method": {"name": "r²SCAN", "program": "dft", "known_error": "In our tests its isomer shifts missed 16 measured ones by 0.5 mm/s on average, and its quadrupole couplings missed 83 measured ones of various elements, three of them Sb's, by 10% in the median."}, "notes": ["The parameters are for atoms at rest. Velocities are for the γ ray of 37.13 keV. The coupling is eQVzz, for the ground level's tabulated quadrupole moment Q of −543 mb (Stone, IAEA, INDC(NDS)-0833, 2021).", "The isomer shift is against InSb, from the density at the nucleus by a straight line that is fitted to the measured shifts of 16 sites. In our tests that line put InSb itself at +0.47 mm/s, and not at zero. How well it ranks similar crystals hasn't been tested.", "Spin–orbit coupling is left out, which can move the gradients at and beside Sn and Sb. In our tests it moved some heavy elements' by next to nothing, and Bi's in Bi₂Se₃ by over half."], "caution": "The crystal's structure or ground state is in some doubt; see the notes after the results.", "values": {"sites": {"Sb": {"isomer_shift_mm_per_s": 0.48, "quadrupole_coupling_mm_per_s": 8.26, "Vzz_1e21_V_per_m2": -18.8, "asymmetry": 0, "Vzz_axis": "along c"}}}, "structure": {"origin_choice": 2, "cell": {"a": 4.531, "c": 9.943}, "sites": [["La", "2c", 0.25, 0.25, 0.2402], ["Ni", "2a", 0.75, 0.25, 0], ["Ni", "2c", 0.25, 0.25, 0.6171], ["Sn", "2c", 0.25, 0.25, 0.8762], ["Sb", "2b", 0.75, 0.25, 0.5]], "relaxed_in": "r²SCAN", "starting_structure": "a calculated one from the Open Quantum Materials Database"}, "ground_state": {"method": "r²SCAN", "program": "dft", "energy_above_hull_meV_per_atom": 109, "magnetic_order": "none"}, "notes_on_the_results": {"notes": ["By Löwdin's projections, Sb's valence shell holds 1.62 s and 3.51 p electrons, of which the p orbital along the axis of Vzz holds 1.31 electrons, and the two across it 1.10 each on average. These counts move charge from anions to cations, so they compare only between sites with like neighbours, and to about 0.03 electron. In our tests such counts followed large changes of a gradient, but not always those of about 10%. In a few test crystals an s electron was worth about −19 mm/s of shift, and a p electron +1.", "The remaining notes are on the crystal's structure and ground state.", "Another structure of this formula, one from OQMD in space group P4/nmm too but with its atoms arranged differently, lies 101 meV per atom below the crystal."]}, "run_times": {"this_property": ["r²SCAN single point with electric field gradients, 2 runs (10 atoms): 9 s (968 k-points) and 13 s (1,960 k-points) on 16 vCPUs (AMD EPYC).", "r²SCAN single point (10 atoms, 432 k-points): 19 s on 4 vCPUs (AMD EPYC).", "Together these used 7.1 vCPU-minutes."]}}